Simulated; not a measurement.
{"formula": "Sr2V0.75Fe0.25O4", "space_group": "I4/mmm", "property": "random alloy", "of": {"alloy": "Sr2V1-xFexO4", "x": 0.25}, "method": {"name": "r²SCAN+U (U = 1 eV on V and 2.5 eV on Fe) on a special quasirandom cell of 112 atoms, at 0 K and without the entropy of mixing; the gap is HSE06's without spin–orbit coupling, from that cell's highest filled level to its lowest empty one", "program": "The DFT code, and icet 4.0 for the arrangement", "known_error": "In our tests on 44 magnetic insulators of 3d metals, HSE06 missed the measured gap, mostly an edge of absorption, by 0.7 eV on average, and was usually too wide."}, "notes": ["The gap is that of one small arrangement, whose outermost levels may lie on a few atoms, so it can differ in a larger cell.", "In our tests two codes' mixing energies differed by up to 1.3 meV per atom, which here would be 0.05 eV in the interaction parameter.", "HSE06 can hold up the moments of an open d shell, and open a false gap in a compound that is really a metal, or make a real gap far too wide.", "r²SCAN+U can choose the wrong magnetic order for an end member, or give one to a crystal that really has none.", "The cell holds only 4 Fe atoms, so it is a rough stand-in for a random alloy.", "The distances are means over each shared site's 6 nearest atoms.", "The formation energy is relative to fcc Sr (ferromagnetic in r²SCAN, unlike the real metal; the moments lower it by about 8 meV per atom), V's fitted energy, Fe's fitted energy and O₂'s fitted energy.", "Our list of phases has no other structure of this formula, so none was compared."], "caution": "Some of these results are doubtful; see the notes after them.", "structure": {"cell": {"a": 3.878, "c": 12.426}, "sites": [["Sr", "4e", 0, 0, 0.3573], [{"V": 0.75, "Fe": 0.25}, "2a", 0, 0, 0], ["O", "4c", 0, 0.5, 0], ["O", "4e", 0, 0, 0.1563]], "relaxed_in": "r²SCAN+U", "starting_structure": "one between the relaxed Sr2VO4 and Sr2FeO4, both begun in the structure of Sr2VO4, which is a measured one from the Crystallography Open Database"}, "values": {"band_gap_eV": 1.61, "mixing_energy_meV_per_atom": -27.7, "interaction_parameter_eV_per_shared_site": -1.035, "formation_energy_eV_per_atom": -2.915, "net_spin_moment_μB_per_atom": null, "mean_sizes_of_spin_moments_in_atomic_spheres_μB": {"V": 0.51, "Fe": 3.88}, "density_g_per_cm3": 5.18, "volume_Å3_per_atom": 13.35, "volume_above_vegards_law_percent": 0.3, "mean_nearest_neighbour_distances_Å": {"V–O": 1.92, "Fe–O": 2.01}}, "ground_state": {"method": "r²SCAN+U", "program": "dft", "energy_above_hull_meV_per_atom": 34}, "notes_on_the_results": {"notes": ["One of its two starts of the spins gave no result, and may have been far lower, so its energies are only upper limits.", "Among measured and predicted phases the hull is of Sr3V2O8 (R-3m), SrO (Fm-3m), Sr3Fe2O6 (I4/mmm) and Fe, and lies 62 meV per atom below the end members in this structure, from which the mixing energy is taken.", "The cell's spins were started in the antiferromagnetic order that was found for Sr2VO4, with its ions' orbitals filled as in the end members. Another cell, which was started in Sr2FeO4's order, gave no result. No other start was tried, so a lower state may exist, and a real alloy's spins may be disordered. The mixing energy is taken from each end member's own lowest state, which for Sr2FeO4 is ferromagnetic.", "The cell's net moment of 0.02 μB per atom doesn't count as a value, since it depends on how this one arrangement shares the atoms between the two directions of spin.", "A U can give moments to a compound with one d electron that really has none, as it does the metal SrVO₃, and VO₂, whose ions really pair. An end member here has similarly small moments, so the alloy's values may share that doubt.", "The structure is the supercell's average, in Sr2VO4's symmetry, and the atoms lie up to 0.13 Å from its sites. A learned potential took the relaxation's first steps, and DFT finished it.", "The lowest calculated mixture of competing phases rests on the fitted energy of Fe, with which that metal's compounds are usually off by 0.1 eV for each of its atoms, and seldom by over 0.3. Alloys and other metal-rich compounds of Fe are left out in r²SCAN+U, and one of them might lower the mixture."]}, "run_times": {"this_property": ["r²SCAN+U single point, 33 runs: from 4 s (14 atoms, 36 k-points, spin-polarised, light settings) to 1.7 min (7 atoms, 100 k-points, spin-polarised) on 4 vCPUs, summing to 8.2 min.", "r²SCAN+U single point, 10 runs (spin-polarised): from 6 s (14 atoms, 144 k-points, light settings) to 76 s (14 atoms, 256 k-points) on 16 vCPUs (AMD EPYC), summing to 4.5 min.", "r²SCAN+U single point (112 atoms, 75 k-points, spin-polarised): 1.8 h on 32 vCPUs (Intel Xeon).", "r²SCAN+U search for the lowest filling of the orbitals, 7 runs (spin-polarised, light settings): from 4 s (7 atoms, 32 k-points) to 3.7 min (14 atoms, 3×3×3 k-mesh) on 4 vCPUs (AMD EPYC), summing to 6.5 min.", "r²SCAN+U relaxation (7 atoms, 243 k-points, spin-polarised, 7 steps): 40 s on 4 vCPUs (AMD EPYC).", "r²SCAN+U relaxation, 8 runs (spin-polarised): from 20 s (14 atoms, 120 k-points, 3 steps) to 18 min (14 atoms, 120 k-points, 17 steps) on 16 vCPUs (AMD EPYC), summing to 25 min.", "r²SCAN+U relaxation (112 atoms, 48 k-points, spin-polarised, 4 steps): 51 min on 32 vCPUs (AMD EPYC).", "r²SCAN+U relaxation, with its SCF unconverged (14 atoms, 120 k-points, spin-polarised, 5 steps): 1.9 min on 16 vCPUs (AMD EPYC).", "r²SCAN+U relaxation, with its SCF unconverged, 2 runs (105 atoms, 36 k-points, spin-polarised): 45 min to 1.7 h each on 32 vCPUs (AMD EPYC).", "r²SCAN+U single point with band energies, 5 runs (spin-polarised): from 11 s (7 atoms, 1,600 k-points, bands at 14 k-points) to 18 s (14 atoms, 200 k-points, bands at 37 k-points) on 16 vCPUs (AMD EPYC), summing to 72 s.", "r²SCAN+U single point with band energies, 2 runs (112 atoms, 75 k-points, spin-polarised): 1.9 h (bands at 96 k-points) and 2.1 h (bands at 30 k-points) on 32 vCPUs (Intel Xeon).", "The learned potential PET-OMat, first guess at the structure, which DFT may not use (7 atoms): 6 s on 4 vCPUs (Intel Xeon).", "The learned potential PET-OMat, relaxations of the shaken end members, with the choice of their supercell, 2 runs: 27 s (105 atoms) and 27 s (112 atoms) on 4 vCPUs (Intel Xeon).", "icet and the learned potential PET-OMat, search for a special quasirandom structure, and its relaxation to start DFT from, 2 runs: 35 s (105 atoms) and 38 s (112 atoms) on 4 vCPUs (Intel Xeon).", "r²SCAN+U relaxation, out of memory (105 atoms, 36 k-points, spin-polarised): 16 s on 32 vCPUs (AMD EPYC).", "r²SCAN+U relaxation, unconverged, 3 runs (112 atoms, 48 k-points, spin-polarised, 6 steps): 1.8 to 3.7 h each on 32 vCPUs, summing to 9.1 h.", "HSE06 single point with band energies, 2 runs (112 atoms, 4 k-points, bands at 1 k-point, spin-polarised): 1.8 to 9.6 h each on 32 vCPUs (Intel Xeon).", "PBEsol+U single point, 2 runs (112 atoms, 4 k-points, spin-polarised): 2.1 to 4.8 min each on 16 vCPUs (AMD EPYC).", "PBEsol+U search for the lowest filling of the orbitals (112 atoms, 4 k-points, spin-polarised, light settings): 18 min on 16 vCPUs (AMD EPYC).", "Together these used 966 vCPU-hours.", "Its runs, timed or not, include those on its pure end members."]}}